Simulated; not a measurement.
{"formula": "K5AuP2", "space_group": "P6_3/mmc", "property": "doping limits", "method": {"name": "r²SCAN+rVV10 supercells of the charged native defects, at one k-point, corrected for their size, and set against HSE06's band edges", "program": "VASP 6.6.1, with our DFT code for the band edges and the permittivity, and pydefect 0.10.1 for the correction", "known_error": "Where two crystals' limits differed by 0.75 eV or more, the one with the lower value had reached the higher measured carrier density in 26 of 26 p-type pairs, mostly against three oxides, and 36 of 47 n-type ones, and in wide gaps the limits can be too hopeful by 0.7 eV or more."}, "notes": ["The limits are from vacancies of K, Au and P; interstitial K, Au and P; the antisites P on K, P on Au, K on P, Au on P and Au on K. Net charges are in brackets, with any spin. With its electrons paired, each is taken at its usual charges, or, if it has none, at growing charges of both signs, up to one that is too great for it, and beyond 4 only as far as its ions' full charges lead. Unpaired electrons are tried where one of those states has a level for them. A listed state needn't be the defect's stable one anywhere in the gap, and at a high charge may include carriers that the host traps beside it. The supercell has 48 atoms, and its images lie 9.7 Å apart. There, at one mean-value k-point, away from Γ, VASP relaxed 132 defect structures with PBEsol, and then, with r²SCAN+rVV10, each defect's best at each charge that it held. A relaxation stops, often at its first step in the second functional, once it is predicted to gain under 4 meV more in the first or 8 meV in the second, and that gain is counted. One that runs out of steps may have up to 50 meV left. The size correction (after Kumagai and Oba) uses a static permittivity of 7.5 to 19.8 by axis.", "A limit is the Fermi level at which the first of these native defects costs nothing, and says nothing of whether a dopant dissolves or is shallow."], "caution": "The crystal's structure or ground state is in some doubt; see the notes after the results.", "structure": {"cell": {"a": 5.597, "c": 18.645}, "sites": [["K", "2c", "1/3", "2/3", 0.25], ["K", "4e", 0, 0, 0.1466], ["K", "4f", "1/3", "2/3", 0.049], ["Au", "2d", "1/3", "2/3", 0.75], ["P", "4f", "1/3", "2/3", 0.6221]], "relaxed_in": "r²SCAN+rVV10", "starting_structure": "a measured one from the Crystallography Open Database"}, "values": {"host_band_gap_eV": 1.23, "p_type_limit_above_valence_band_eV": 0.21, "n_type_limit_below_conduction_band_eV": null, "growth_for_these_limits": "the best for each doping"}, "ground_state": {"method": "r²SCAN+rVV10", "program": "our DFT code", "energy_above_hull_meV_per_atom": 0, "magnetic_order": "none"}, "notes_on_the_results": {"notes": ["Aligned by the mean electrostatic potential, HSE06's valence-band top lies 0.28 eV below r²SCAN+rVV10's, and its conduction-band bottom 0.13 eV above r²SCAN+rVV10's, whose gap is 0.83 eV with the supercell's settings. These values leave out spin–orbit coupling, which hardly changes the ground state's gap. The chemical potentials are bounded by the crystal's competing phases, calculated in our DFT code with r²SCAN+rVV10 at 0 K. Any lower form of its own formula is ignored.", "p-type limit: 0.21 eV, counted from the valence-band top into the gap. With the Fermi level there, interstitial K (+) costs nothing. By HSE06's edges that is too near the edge to tell whether p-type doping is hindered. This is in the growth that favours p-type doping most, with chemical potentials, counted from the elements at 0 K, of −0.21 eV for K, −0.92 eV for Au and −0.96 eV for P, in equilibrium with solid K₂AuP from the Materials Project and solid K₅P₄ (structure by analogy). The limit depends on how stable solid K₅P₄ really is, for which only a predicted structure was used.", "In that growth, with the Fermi level at the valence-band top, the formation energies, in the order in which the donors would pin it, are −0.21 eV for interstitial K (+), 0.70 eV for P on Au (2+), 0.47 eV for P on Au (+, spin 1/2), 1.28 eV for the P vacancy (2+, spin 1/2), 1.44 eV for Au on P (2+), 2.32 eV for interstitial P (3+), 1.55 eV for P on K (2+), 1.58 eV for Au on K (2+), 0.88 eV for interstitial Au (+), 0.90 eV for the P vacancy (+), 1.26 eV for Au on P (+, spin 1/2), 1.37 eV for P on K (+, spin 1/2), 1.41 eV for interstitial P (+, spin 1) and 1.44 eV for Au on K (+, spin 1/2). Where a defect costs more at a greater charge, by these energies it never takes that charge with the Fermi level in the gap. For a lower form of interstitial P (+, spin 1), K on P (2+) and a lower form of Au on K (2+) there is only a rough estimate from PBEsol, by which each would pin the Fermi level later. Interstitial K (+) has 8 K at 3.31 to 3.63 Å and 6 P at 3.61 to 3.88 Å.", "n-type limit: not settled, since the whole cell rearranged around one form of P on K (2−), which might pin first. The structures that did settle put it at −0.09 eV or more, counted from the conduction-band bottom into the gap. Only with the Fermi level at that value would the K vacancy (−) cost nothing. This is with chemical potentials, counted from the elements at 0 K, of 0.00 eV for K, −0.71 eV for Au and −1.60 eV for P, in equilibrium with elemental K and solid K₂AuP from the Materials Project.", "In that growth, with the Fermi level at the conduction-band bottom, the formation energies, in the order in which the acceptors would pin it, are 0.09 eV for the K vacancy (−), 0.61 eV for the K vacancy (2−, spin 1/2), 1.44 eV for P on K (2−), 2.21 eV for P on K (3−, spin 1/2), 0.75 eV for the Au vacancy (−), 3.61 eV for P on K (4−), 2.76 eV for Au on P (3−, spin 1/2), 1.84 eV for Au on P (2−, spin 1), 2.01 eV for the P vacancy (2−, spin 1/2), 3.12 eV for the P vacancy (3−, spin 1), 5.22 eV for P on K (5−, spin 1/2), 2.09 eV for interstitial P (2−, spin 1/2), 4.20 eV for interstitial P (4−, spin 1/2), 3.19 eV for interstitial P (3−), 4.60 eV for Au on P (4−), 4.81 eV for the P vacancy (4−, spin 1/2), 1.23 eV for Au on P (−, spin 1/2), 2.58 eV for P on Au (2−), 1.54 eV for interstitial P (−), 4.75 eV for K on P (3−, spin 1/2), 1.61 eV for the P vacancy (−, spin 1), 6.66 eV for K on P (4−), 1.72 eV for P on K (−, spin 1/2), 3.51 eV for K on P (2−, spin 1) and 2.19 eV for P on Au (−, spin 1/2). Where a defect costs more at a greater charge, by these energies it never takes that charge with the Fermi level in the gap. For a lower form of K on P (2−, spin 1), a lower form of K on P (4−), K on P (−) and a lower form of K on P (3−, spin 1/2) there is only a rough estimate from PBEsol, by which each would pin the Fermi level later. Around the K vacancy (−), its 4 nearest P (at first 3.19 to 3.51 Å away) move by up to 0.4 Å outwards, and its 7 nearest K (at first 3.71 to 3.75 Å away) move by up to 0.6 Å outwards and 0.6 Å inwards.", "The P vacancy (3+), interstitial P (2+), interstitial Au (3+), interstitial Au (2+), P on K (4+), P on K (3+), P on Au (4+), P on Au (3+), K on P (4+), Au on P (4+) and Au on P (3+) are left out, since each doesn't hold that charge here, and takes electrons from the valence band or from distant atoms. P on Au (4−) and P on Au (3−) are left out, since each doesn't hold that charge here, and gives electrons to the conduction band or to distant atoms. Whether a defect holds a charge was tested only in PBEsol or r²SCAN, so a state that is left out might be held with the Fermi level between r²SCAN's band edge and HSE06's. The p-type limit lies beyond r²SCAN's own band edge, so such a state could pin the Fermi level sooner. A hole or an electron in a wide orbital that is made of a band's own states is taken to move with that band's edge from r²SCAN to HSE06. The formation energies above include that change, which is 0.28 eV for the P vacancy (2+, spin 1/2), 0.25 eV for the P vacancy (4−, spin 1/2), 0.25 eV for K on P (4−), 0.13 eV for K on P (3−, spin 1/2) and 0.25 eV for Au on P (4−).", "The remaining notes are on the crystal's structure and ground state.", "At its size, the gap in r²SCAN+rVV10 is typically 20 to 40% too narrow, by our tests, and can be under half the real one."]}, "run_times": {"this_property": ["Our DFT code, r²SCAN single point, 2 runs (16 atoms): 14 s (32 k-points) and 22 s (98 k-points) on 4 vCPUs (AMD EPYC).", "Our DFT code, r²SCAN single point with band energies (16 atoms, 72 k-points, bands at 47 k-points): 10 s on 16 vCPUs (AMD EPYC).", "Our DFT code, r²SCAN single point with band energies (16 atoms, 72 k-points, bands at 8 k-points): 22 s on 4 vCPUs (AMD EPYC).", "Our DFT code, HSE06 single point with band energies (16 atoms, 50 k-points, bands at 1 k-point): 73 s on 32 vCPUs (AMD EPYC).", "Our DFT code, r²SCAN single point with band energies (16 atoms, 54 k-points, bands at 4 k-points): 12 s on 4 vCPUs (AMD EPYC).", "Our DFT code, r²SCAN DFPT Γ-point phonons, permittivity and Born charges with their ground state (16 atoms, 72 k-points, further k-points of its own for the field's response): 91 s on 16 vCPUs (AMD EPYC).", "Our DFT code, r²SCAN DFPT Γ-point phonons with their ground state (16 atoms, 243 k-points): 1.7 min on 16 vCPUs (AMD EPYC).", "pydefect, finite-size charge corrections, 180 runs: 2 to 4 s each on 4 vCPUs, summing to 7.5 min.", "Its runs, timed or not, include those on the perfect crystal, and any on an element, but not those behind its hull of competing phases."]}}